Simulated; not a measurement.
{"material": "amorphous Al₀.₉La₀.₁O₁.₅ on monolayer MoTe₂", "family": "amorphous insulators on monolayer channels", "design": {"channel": "MoTe2", "host": "Al", "guest": "La", "share": 0.1, "nitrogen": 0}, "what": "one periodic stack of amorphous Al₀.₉La₀.₁O₁.₅ and monolayer MoTe₂, with two interfaces", "formula": "Al59La7Mo12H8O103Te24", "method": "A stack is periodic, with one perfect trigonal prismatic sheet of 12 formula units between the two faces of a film of the insulator. The film was melted and quenched alone by the learned potential PET-MAD, with every mass set to 25 u, and four hydrogens on each face, which extra anions balance (two H₂O in an oxide). Restraints kept it within 21 Å, the anions apart, and each hydrogen on an anion near its face. That potential, with D3's dispersion, laid the sheet on the film and set the stack's height. Then r²SCAN+rVV10 relaxed its atoms for up to about eight steps at Γ, and r²SCAN at one other k-point lined up the sheet and the film's middle by the potentials at their atoms. The insulator's edges are medians over 6 cells of the glass alone, which PET-MAD quenched and r²SCAN relaxed. They are from PBE0 with 1/ε∞ of exact exchange, in one snapshot of PET-MAD's zero-point and 300 K vibrations. The sheet is cut from the 2H crystal, as r²SCAN+rVV10 relaxes that. Its edges are the free sheet's in HSE06, each moved as spin–orbit coupling moves r²SCAN's. The code is our DFT code, but for the crystal, the spin–orbit shifts and the glass's ε∞, which are VASP's.", "check_against_measurements": {"summary": "This method failed its check, against 20 barriers for holes by photoemission on MoS₂ and WS₂ of one or more layers. A change of insulator was 1.31 eV off (root mean square), where 0.5 was allowed and predicting no change gives 1.28. The values were 1.0 eV off, and the worst, one each of TiO₂ and ZnO, 2.5 eV. Three changes of channel on silica were 0.95 eV off, against 0.57. Six conduction edges by internal photoemission were from 0.4 eV too low to 1.4 eV too high. These figures are from before hydrogen was tethered to the anions in the melt. The channel's gap, which the barrier for electrons subtracts, is unchecked, as are the density, the permittivity and the bonds.", "properties": {}}, "caveats": ["The barriers rest on the dipoles of the film's faces, which the potential and the assumed amount of hydrogen set, and the standard errors leave that out. The potential feels no long-range field, and nothing keeps a film unpolarised. So a stack's barriers are for the film's middle, between faces whose own can differ by 2 eV. An insulator that is grown on a sheet may meet it quite differently, and its screening of the sheet's gap isn't included.", "A stack has a gap if r²SCAN gives it over 0.3 eV at its one k-point. The others are averaged in, and the mean is unsound if they are the majority.", "By our own rule, a cell is partly crystallised if its cations' strongest Bragg peak is over half a perfect crystal's. Glassy ones have 0.15 to 0.4 of it, and some lie between.", "The hybrid's gaps of these glasses can miss those of real films by about 2 eV either way. Silica's is 9.9 eV against a measured 8.9 (Afanas'ev and Stesmans, 2000).", "The quick quench leaves defects in some films, such as molecules of water, or silicon with under four anions."], "this_stack": {"electron_barrier_ev": 1.196, "hole_barrier_ev": 4.489, "r2scan_gap_at_one_k_point_ev": 1.485}, "mean_of_all_stacks": {"electron_barrier_ev": 1.752, "hole_barrier_ev": 3.939, "percent_with_a_gap": 100.0}, "partly_crystallised": false, "strongest_bragg_peak_of_the_cations": 0.196, "closest_pair_across_without_hydrogen": {"atoms": "Te–O", "angstrom": 2.99}, "hydrogens_on_no_anion": 0, "oxygens_with_two_or_more_hydrogens": 0, "quench_ps": 14.4, "structure_from_learned_potential": {"lattice_angstrom": [[12.271, 0.0, 0.0], [-6.135, 10.627, 0.0], [0.0, 0.0, 26.908]], "sites_fractional": [["Mo", 0.1437, 0.6475, 0.0578], ["Te", 0.8084, 0.3125, 0.9918], ["Te", 0.8113, 0.3154, 0.125], ["Mo", 0.3111, 0.9813, 0.0569], ["Te", 0.9774, 0.6469, 0.9905], ["Te", 0.9773, 0.6481, 0.1243], ["Mo", 0.1441, 0.1481, 0.0572], ["Te", 0.811, 0.8155, 0.9905], ["Te", 0.8118, 0.8135, 0.1251], ["Mo", 0.3107, 0.4812, 0.0578], ["Te", 0.9751, 0.1468, 0.9911], ["Te", 0.9787, 0.1485, 0.1248], ["Mo", 0.475, 0.8116, 0.0601], ["Te", 0.1427, 0.4801, 0.9908], ["Te", 0.1438, 0.4811, 0.1244], ["Mo", 0.4777, 0.3152, 0.0574], ["Te", 0.1445, 0.9813, 0.9901], ["Te", 0.1442, 0.9813, 0.1234], ["Mo", 0.6448, 0.6499, 0.0573], ["Te", 0.3115, 0.3151, 0.9904], ["Te", 0.3105, 0.314, 0.124], ["Mo", 0.8116, 0.9801, 0.0593], ["Te", 0.4766, 0.6482, 0.9913], ["Te", 0.4776, 0.6457, 0.1255], ["Mo", 0.6429, 0.1478, 0.0594], ["Te", 0.3117, 0.8133, 0.9912], ["Te", 0.3084, 0.815, 0.1251], ["Mo", 0.8111, 0.4814, 0.0576], ["Te", 0.4796, 0.1496, 0.991], ["Te", 0.4744, 0.1466, 0.1242], ["Mo", 0.9771, 0.8141, 0.0572], ["Te", 0.6446, 0.4819, 0.9905], ["Te", 0.6451, 0.484, 0.123], ["Mo", 0.9766, 0.3142, 0.058], ["Te", 0.6407, 0.9767, 0.9953], ["Te", 0.6445, 0.981, 0.1263], ["O", 0.6236, 0.3117, 0.2117], ["O", 0.9322, 0.417, 0.3798], ["Al", 0.4745, 0.2979, 0.6402], ["O", 0.1286, 0.7865, 0.6882], ["Al", 0.547, 0.2719, 0.8254], ["O", 0.9435, 0.8604, 0.7113], ["O", 0.5575, 0.0367, 0.6118], ["Al", 0.747, 0.9822, 0.4965], ["O", 0.8912, 0.6893, 0.5851], ["La", 0.2444, 0.0886, 0.5562], ["O", 0.4194, 0.0229, 0.884], ["Al", 0.9534, 0.4643, 0.3163], ["O", 0.7035, 0.7264, 0.6513], ["O", 0.1476, 0.755, 0.5889], ["O", 0.9112, 0.0683, 0.6384], ["O", 0.3606, 0.8134, 0.4418], ["Al", 0.5385, 0.7086, 0.7417], ["Al", 0.5477, 0.4744, 0.8506], ["O", 0.588, 0.3441, 0.3127], ["O", 0.8079, 0.9966, 0.7341], ["O", 0.9417, 0.5363, 0.6453], ["O", 0.9494, 0.7846, 0.3848], ["Al", 0.6481, 0.2731, 0.2702], ["O", 0.2603, 0.4082, 0.334], ["O", 0.3108, 0.8166, 0.7583], ["O", 0.7526, 0.029, 0.4355], ["O", 0.2354, 0.8278, 0.3567], ["O", 0.4706, 0.0635, 0.6974], ["La", 0.862, 0.8672, 0.5859], ["O", 0.827, 0.6562, 0.8147], ["Al", 0.4373, 0.5506, 0.5345], ["O", 0.5494, 0.9731, 0.8101], ["Al", 0.4388, 0.7843, 0.4887], ["Al", 0.006, 0.9439, 0.352], ["Al", 0.2163, 0.7862, 0.4232], ["La", 0.7385, 0.5114, 0.6297], ["Al", 0.6466, 0.1635, 0.6591], ["La", 0.9555, 0.4279, 0.7089], ["O", 0.1632, 0.1847, 0.5971], ["O", 0.6597, 0.2242, 0.8395], ["O", 0.5059, 0.5942, 0.3616], ["O", 0.062, 0.6655, 0.4404], ["O", 0.578, 0.106, 0.2733], ["O", 0.538, 0.768, 0.4365], ["O", 0.5848, 0.9408, 0.5054], ["La", 0.1197, 0.1285, 0.6796], ["Al", 0.342, 0.8072, 0.3191], ["O", 0.553, 0.856, 0.7402], ["Al", 0.2501, 0.501, 0.4573], ["Al", 0.5521, 0.2752, 0.5285], ["Al", 0.3822, 0.437, 0.3707], ["O", 0.0424, 0.3183, 0.5781], ["O", 0.4272, 0.323, 0.3877], ["O", 0.3417, 0.7961, 0.6507], ["O", 0.8336, 0.9011, 0.8304], ["O", 0.4267, 0.1539, 0.7883], ["Al", 0.3112, 0.5086, 0.8099], ["O", 0.4983, 0.8952, 0.3448], ["O", 0.3594, 0.8753, 0.2613], ["O", 0.3499, 0.6733, 0.335], ["O", 0.7224, 0.4686, 0.3951], ["O", 0.2121, 0.5272, 0.853], ["Al", 0.7424, 0.4834, 0.3272], ["O", 0.9298, 0.3337, 0.8818], ["O", 0.5286, 0.4607, 0.639], ["O", 0.4479, 0.6048, 0.6936], ["Al", 0.62, 0.9934, 0.2991], ["O", 0.4234, 0.658, 0.7897], ["Al", 0.7456, 0.741, 0.8234], ["O", 0.4448, 0.2512, 0.577], ["Al", 0.6717, 0.6826, 0.3591], ["O", 0.6811, 0.7211, 0.759], ["O", 0.0213, 0.3886, 0.7898], ["Al", 0.8033, 0.2187, 0.8518], ["Al", 0.2144, 0.5183, 0.3384], ["Al", 0.9955, 0.6318, 0.5932], ["O", 0.8867, 0.511, 0.772], ["O", 0.0723, 0.7941, 0.7911], ["O", 0.6173, 0.291, 0.6537], ["O", 0.8057, 0.116, 0.807], ["O", 0.6759, 0.8281, 0.3558], ["O", 0.7474, 0.8403, 0.5054], ["Al", 0.5383, 0.6085, 0.64], ["O", 0.7327, 0.0788, 0.3422], ["O", 0.7098, 0.1305, 0.7141], ["O", 0.1587, 0.0308, 0.3767], ["O", 0.2102, 0.0095, 0.7353], ["Al", 0.0392, 0.462, 0.8484], ["O", 0.6088, 0.4247, 0.7953], ["La", 0.2784, 0.9396, 0.8231], ["O", 0.2485, 0.9422, 0.4364], ["O", 0.9163, 0.5854, 0.3178], ["O", 0.3259, 0.4195, 0.4359], ["O", 0.8406, 0.0722, 0.5443], ["La", 0.5601, 0.029, 0.4192], ["Al", 0.0786, 0.4621, 0.5489], ["Al", 0.2401, 0.7356, 0.7042], ["O", 0.6203, 0.6333, 0.8591], ["Al", 0.278, 0.4965, 0.6981], ["Al", 0.9159, 0.7238, 0.3222], ["O", 0.8099, 0.2102, 0.6351], ["O", 0.6359, 0.2361, 0.4017], ["Al", 0.0753, 0.8582, 0.7335], ["O", 0.9729, 0.5216, 0.5472], ["O", 0.7025, 0.0882, 0.895], ["O", 0.5686, 0.5755, 0.4953], ["O", 0.5096, 0.3313, 0.8776], ["O", 0.2508, 0.1577, 0.4705], ["Al", 0.8462, 0.1198, 0.6884], ["Al", 0.418, 0.9628, 0.6478], ["O", 0.7049, 0.6672, 0.4212], ["O", 0.1838, 0.5375, 0.4042], ["Al", 0.1544, 0.8685, 0.6309], ["Al", 0.2725, 0.9854, 0.3708], ["Al", 0.902, 0.1741, 0.5934], ["Al", 0.953, 0.7347, 0.447], ["Al", 0.7843, 0.3659, 0.4085], ["O", 0.3564, 0.2161, 0.6834], ["Al", 0.7544, 0.5308, 0.7698], ["O", 0.5134, 0.1186, 0.5145], ["O", 0.0271, 0.8858, 0.4775], ["O", 0.6298, 0.9048, 0.2521], ["O", 0.0366, 0.5997, 0.8572], ["Al", 0.8898, 0.0321, 0.7929], ["Al", 0.5642, 0.0649, 0.8622], ["Al", 0.5136, 0.9966, 0.5483], ["O", 0.7949, 0.3656, 0.297], ["O", 0.4237, 0.0955, 0.3594], ["O", 0.867, 0.4031, 0.4644], ["Al", 0.4336, 0.8143, 0.7914], ["O", 0.7654, 0.5904, 0.7108], ["O", 0.7032, 0.392, 0.5458], ["Al", 0.6618, 0.5211, 0.4544], ["O", 0.3829, 0.433, 0.8403], ["Al", 0.1495, 0.0086, 0.4437], ["Al", 0.2792, 0.7269, 0.5899], ["O", 0.3848, 0.8346, 0.5465], ["Al", 0.8385, 0.4799, 0.5119], ["O", 0.9902, 0.8694, 0.2958], ["O", 0.1884, 0.5744, 0.7038], ["O", 0.0718, 0.9441, 0.616], ["O", 0.1016, 0.4513, 0.4852], ["Al", 0.3718, 0.3068, 0.4518], ["Al", 0.031, 0.4966, 0.4339], ["O", 0.2382, 0.4109, 0.7574], ["O", 0.364, 0.6188, 0.497], ["O", 0.5282, 0.3533, 0.4754], ["O", 0.3094, 0.4002, 0.542], ["Al", 0.7868, 0.9941, 0.3755], ["Al", 0.3752, 0.1177, 0.7259], ["O", 0.8241, 0.5995, 0.4801], ["Al", 0.6733, 0.0135, 0.7613], ["O", 0.4987, 0.6479, 0.5851], ["O", 0.7432, 0.6306, 0.3174], ["O", 0.3403, 0.7773, 0.8498], ["Al", 0.5198, 0.2572, 0.3679], ["O", 0.9339, 0.0183, 0.3742], ["O", 0.2355, 0.383, 0.6537], ["O", 0.3073, 0.9872, 0.6171], ["Al", 0.9667, 0.6451, 0.8141], ["Al", 0.2021, 0.3429, 0.5913], ["O", 0.0496, 0.1459, 0.7856], ["Al", 0.5023, 0.7465, 0.3683], ["Al", 0.7857, 0.7437, 0.7084], ["O", 0.1016, 0.51, 0.2988], ["O", 0.2076, 0.5677, 0.5827], ["Al", 0.6412, 0.7248, 0.4657], ["Al", 0.0725, 0.2902, 0.7665], ["O", 0.9955, 0.2508, 0.708], ["H", 0.4946, 0.0549, 0.2586], ["H", 0.2998, 0.8389, 0.2347], ["H", 0.5809, 0.3591, 0.2109], ["H", 0.5574, 0.8598, 0.2311], ["H", 0.3803, 0.8116, 0.8813], ["H", 0.3342, 0.3452, 0.8493], ["H", 0.2503, 0.6203, 0.8583], ["H", 0.7229, 0.0218, 0.8951]]}, "structure_after_r2scan": {"lattice_angstrom": [[12.271, 0.0, 0.0], [-6.135, 10.627, 0.0], [0.0, 0.0, 26.908]], "sites_fractional": [["Mo", 0.0833, 0.6478, 0.0564], ["Te", 0.75, 0.2996, 0.9865], ["Te", 0.7555, 0.2985, 0.1245], ["Mo", 0.2666, 0.9665, 0.0562], ["Te", 0.9168, 0.6323, 0.9864], ["Te", 0.9167, 0.6326, 0.1261], ["Mo", 0.0856, 0.1475, 0.056], ["Te", 0.7507, 0.7996, 0.9863], ["Te", 0.7516, 0.8004, 0.1263], ["Mo", 0.2666, 0.4666, 0.0563], ["Te", 0.9197, 0.1319, 0.9863], ["Te", 0.9188, 0.1342, 0.1251], ["Mo", 0.3998, 0.7812, 0.0574], ["Te", 0.0865, 0.4685, 0.9945], ["Te", 0.084, 0.4658, 0.1168], ["Mo", 0.4036, 0.2855, 0.057], ["Te", 0.085, 0.9654, 0.9948], ["Te", 0.0843, 0.966, 0.1173], ["Mo", 0.5846, 0.6498, 0.0564], ["Te", 0.2531, 0.3, 0.9868], ["Te", 0.2506, 0.2993, 0.1261], ["Mo", 0.7665, 0.9656, 0.0564], ["Te", 0.4177, 0.6329, 0.9867], ["Te", 0.4174, 0.6314, 0.1267], ["Mo", 0.5837, 0.1475, 0.0568], ["Te", 0.2503, 0.7991, 0.9869], ["Te", 0.2494, 0.7994, 0.1262], ["Mo", 0.7666, 0.4665, 0.0564], ["Te", 0.4182, 0.1353, 0.9871], ["Te", 0.4175, 0.1321, 0.1263], ["Mo", 0.9019, 0.7841, 0.0562], ["Te", 0.5848, 0.4676, 0.9953], ["Te", 0.5855, 0.4687, 0.1167], ["Mo", 0.9052, 0.285, 0.0544], ["Te", 0.5797, 0.9616, 0.9976], ["Te", 0.5839, 0.965, 0.1179], ["O", 0.6092, 0.3073, 0.212], ["O", 0.9417, 0.4215, 0.3789], ["Al", 0.4873, 0.3004, 0.641], ["O", 0.142, 0.7887, 0.6881], ["Al", 0.5583, 0.2676, 0.8265], ["O", 0.9552, 0.8602, 0.7109], ["O", 0.571, 0.0403, 0.6119], ["Al", 0.7591, 0.9852, 0.4975], ["O", 0.9036, 0.6914, 0.5853], ["La", 0.2566, 0.0941, 0.5571], ["O", 0.4308, 0.021, 0.8845], ["Al", 0.9631, 0.4687, 0.315], ["O", 0.7153, 0.7277, 0.6515], ["O", 0.1601, 0.7574, 0.5892], ["O", 0.9229, 0.0705, 0.6393], ["O", 0.3719, 0.8178, 0.4419], ["Al", 0.55, 0.7102, 0.7426], ["Al", 0.5585, 0.4709, 0.8514], ["O", 0.5999, 0.3507, 0.3139], ["O", 0.8205, 0.9976, 0.7346], ["O", 0.952, 0.5367, 0.6451], ["O", 0.9602, 0.7919, 0.3852], ["Al", 0.6548, 0.2811, 0.2684], ["O", 0.271, 0.412, 0.3343], ["O", 0.3247, 0.822, 0.7588], ["O", 0.7675, 0.0313, 0.4364], ["O", 0.247, 0.8314, 0.3558], ["O", 0.484, 0.0677, 0.6969], ["La", 0.8732, 0.8699, 0.5873], ["O", 0.8384, 0.655, 0.8143], ["Al", 0.4473, 0.5536, 0.535], ["O", 0.5653, 0.9694, 0.8128], ["Al", 0.45, 0.788, 0.4885], ["Al", 0.0198, 0.952, 0.3508], ["Al", 0.2282, 0.79, 0.4222], ["La", 0.7507, 0.5142, 0.63], ["Al", 0.6575, 0.1653, 0.6611], ["La", 0.9715, 0.4312, 0.7094], ["O", 0.1738, 0.1882, 0.598], ["O", 0.6703, 0.2186, 0.8406], ["O", 0.5166, 0.5985, 0.3615], ["O", 0.0733, 0.6702, 0.4398], ["O", 0.5917, 0.1142, 0.2721], ["O", 0.5487, 0.7717, 0.4368], ["O", 0.597, 0.9445, 0.5055], ["La", 0.132, 0.1316, 0.6815], ["Al", 0.3534, 0.8114, 0.3174], ["O", 0.5648, 0.8574, 0.7406], ["Al", 0.2613, 0.5055, 0.4569], ["Al", 0.5657, 0.2794, 0.5288], ["Al", 0.3932, 0.4407, 0.3707], ["O", 0.0536, 0.3214, 0.5783], ["O", 0.439, 0.3276, 0.3884], ["O", 0.355, 0.7993, 0.6509], ["O", 0.8504, 0.8998, 0.8297], ["O", 0.437, 0.1503, 0.789], ["Al", 0.3239, 0.5098, 0.8118], ["O", 0.5083, 0.899, 0.3445], ["O", 0.3721, 0.8862, 0.2613], ["O", 0.3607, 0.6775, 0.3347], ["O", 0.7341, 0.474, 0.3955], ["O", 0.2237, 0.5275, 0.8544], ["Al", 0.7544, 0.4896, 0.327], ["O", 0.9415, 0.3318, 0.8831], ["O", 0.5401, 0.4631, 0.6387], ["O", 0.46, 0.6066, 0.6942], ["Al", 0.6307, 0.0016, 0.2995], ["O", 0.4346, 0.659, 0.7904], ["Al", 0.7576, 0.7399, 0.824], ["O", 0.4583, 0.2541, 0.5775], ["Al", 0.6824, 0.6876, 0.3589], ["O", 0.6924, 0.7222, 0.7594], ["O", 0.0333, 0.3889, 0.7912], ["Al", 0.8147, 0.2148, 0.8544], ["Al", 0.2254, 0.5222, 0.3375], ["Al", 0.0082, 0.6342, 0.5936], ["O", 0.8977, 0.5103, 0.7713], ["O", 0.0834, 0.7918, 0.7904], ["O", 0.6309, 0.2951, 0.6545], ["O", 0.8195, 0.1148, 0.8084], ["O", 0.6867, 0.8331, 0.3563], ["O", 0.7576, 0.8423, 0.5064], ["Al", 0.5494, 0.6107, 0.6404], ["O", 0.7374, 0.0832, 0.3456], ["O", 0.7206, 0.1301, 0.7156], ["O", 0.1714, 0.0366, 0.3766], ["O", 0.22, 0.0108, 0.7342], ["Al", 0.0507, 0.4611, 0.8505], ["O", 0.6204, 0.4208, 0.7957], ["La", 0.285, 0.9391, 0.8271], ["O", 0.2608, 0.9462, 0.4352], ["O", 0.9293, 0.5918, 0.3193], ["O", 0.3373, 0.424, 0.4361], ["O", 0.8516, 0.0752, 0.5454], ["La", 0.5745, 0.0339, 0.4192], ["Al", 0.0901, 0.4651, 0.5487], ["Al", 0.2548, 0.7398, 0.705], ["O", 0.6318, 0.6302, 0.8585], ["Al", 0.2909, 0.4988, 0.6995], ["Al", 0.9287, 0.73, 0.3225], ["O", 0.8219, 0.2121, 0.6367], ["O", 0.6463, 0.2412, 0.403], ["Al", 0.0869, 0.8583, 0.7335], ["O", 0.9859, 0.5261, 0.5468], ["O", 0.7141, 0.086, 0.8979], ["O", 0.5795, 0.5792, 0.4959], ["O", 0.5201, 0.3276, 0.8779], ["O", 0.2646, 0.1622, 0.471], ["Al", 0.8572, 0.1213, 0.6896], ["Al", 0.431, 0.9658, 0.6476], ["O", 0.7142, 0.6704, 0.4211], ["O", 0.1943, 0.5411, 0.4036], ["Al", 0.1668, 0.8712, 0.6309], ["Al", 0.284, 0.9892, 0.3696], ["Al", 0.9139, 0.1771, 0.5945], ["Al", 0.9655, 0.7407, 0.4471], ["Al", 0.7951, 0.371, 0.4085], ["O", 0.369, 0.2176, 0.6842], ["Al", 0.7643, 0.529, 0.77], ["O", 0.5285, 0.1235, 0.5145], ["O", 0.0415, 0.892, 0.4776], ["O", 0.6496, 0.9132, 0.2554], ["O", 0.0464, 0.5983, 0.8575], ["Al", 0.9035, 0.0318, 0.7934], ["Al", 0.5764, 0.0604, 0.8647], ["Al", 0.5264, 0.0005, 0.5486], ["O", 0.805, 0.3745, 0.2938], ["O", 0.4356, 0.1001, 0.3594], ["O", 0.8789, 0.4079, 0.4641], ["Al", 0.445, 0.8158, 0.7926], ["O", 0.7753, 0.5906, 0.7112], ["O", 0.7169, 0.3968, 0.5459], ["Al", 0.6735, 0.5255, 0.4543], ["O", 0.3944, 0.4322, 0.8413], ["Al", 0.1639, 0.0136, 0.4435], ["Al", 0.2919, 0.7294, 0.5903], ["O", 0.3975, 0.8377, 0.5469], ["Al", 0.8519, 0.4858, 0.5118], ["O", 0.0059, 0.8747, 0.2958], ["O", 0.203, 0.5786, 0.7047], ["O", 0.0845, 0.9472, 0.6157], ["O", 0.1129, 0.4559, 0.4848], ["Al", 0.3848, 0.3124, 0.4524], ["Al", 0.0419, 0.5005, 0.4331], ["O", 0.2503, 0.4132, 0.7586], ["O", 0.3746, 0.6223, 0.4972], ["O", 0.5411, 0.3584, 0.476], ["O", 0.3199, 0.403, 0.5428], ["Al", 0.7983, 0.9992, 0.3755], ["Al", 0.3861, 0.1174, 0.7267], ["O", 0.8365, 0.6048, 0.4799], ["Al", 0.6861, 0.0131, 0.763], ["O", 0.5084, 0.6506, 0.5858], ["O", 0.7558, 0.6369, 0.3177], ["O", 0.3501, 0.7772, 0.8504], ["Al", 0.531, 0.2615, 0.3681], ["O", 0.9462, 0.0273, 0.3704], ["O", 0.2459, 0.3853, 0.6549], ["O", 0.3198, 0.9896, 0.617], ["Al", 0.9774, 0.6434, 0.8142], ["Al", 0.2134, 0.3467, 0.5924], ["O", 0.0635, 0.1456, 0.7846], ["Al", 0.5127, 0.7513, 0.3682], ["Al", 0.7969, 0.7445, 0.7092], ["O", 0.1119, 0.5138, 0.2984], ["O", 0.2181, 0.5698, 0.5832], ["Al", 0.6517, 0.7281, 0.4659], ["Al", 0.0845, 0.2912, 0.768], ["O", 0.0077, 0.252, 0.7091], ["H", 0.5089, 0.0621, 0.2567], ["H", 0.3246, 0.851, 0.2314], ["H", 0.5906, 0.3739, 0.2069], ["H", 0.628, 0.9145, 0.2212], ["H", 0.3894, 0.8076, 0.8824], ["H", 0.3445, 0.3472, 0.8536], ["H", 0.2611, 0.6205, 0.8596], ["H", 0.7332, 0.0196, 0.9033]]}, "definitions": "The barrier for holes is the channel's valence edge less the insulator's, and that for electrons is the insulator's conduction edge less the channel's. By our own rule, the glass's valence edge passes over one filled level for every 20 anions, which in oxides usually puts it 0.2 to 0.7 eV under the highest, and with nitrogen can put it further. Its conduction edge passes over up to as many empty levels that are spread over fewer than ten atoms.", "run_times": ["r²SCAN and HSE06 on the channel in our DFT code, 2 runs (3 to 12 atoms): 17 to 235 s each on 16 vCPUs (AMD EPYC, Intel Xeon).", "melt, quench and vibrations of the glass with PET-MAD, 6 runs (120 atoms): 2,777 to 2,895 s each on 4 vCPUs (AMD EPYC).", "r²SCAN relaxation of the glass in our DFT code, 6 runs (120 atoms): 106 to 367 s each on 16 vCPUs (AMD EPYC, Intel Xeon).", "levels of the glass in our DFT code, once with HSE06 and twice with dielectric-dependent PBE0, 6 runs (120 atoms): 172 to 497 s each on 16 vCPUs (AMD EPYC, Intel Xeon).", "melt and quench of the film with PET-MAD, 16 runs (177 atoms): 2,687 to 3,466 s each on 4 vCPUs (AMD EPYC).", "relaxation of the sheet on the film with PET-MAD and D3, 16 runs (213 atoms): 375 to 1,069 s each on 4 vCPUs (AMD EPYC, Intel Xeon).", "r²SCAN+rVV10 relaxation of the stack in our DFT code, 16 runs (213 atoms): 80 to 313 s each on 16 vCPUs (AMD EPYC, Intel Xeon)."]}